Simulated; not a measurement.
{"formula": "BiReO4", "space_group": "Cmcm", "property": "plasma frequency and Fermi velocity", "method": {"name": "r²SCAN", "program": "The DFT code and BoltzTraP2 26.3.1", "known_error": "In our tests on 28 metals, its plasma frequencies missed the measured ones by 13% in the median and were mostly too high, most of all in the magnets Fe and FeSn, at 1.7 and 2.6 times the measured."}, "notes": ["BoltzTraP2 interpolated the bands from 1495 irreducible k-points. The sums over the Fermi surface are at 300 K, without spin–orbit coupling. The plasma frequency is Drude's, unscreened. All electrons are taken to have one mean free path λ, which isn't calculated. Correlations that make electrons heavier are left out."], "structure": {"cell": {"a": 3.834, "b": 15.003, "c": 5.543}, "sites": [["Bi", "4c", 0, 0.3107, 0.25], ["Re", "4c", 0, 0.0828, 0.25], ["O", "4a", 0, 0, 0], ["O", "4c", 0, 0.5893, 0.25], ["O", "8f", 0, 0.1869, 0.0177]], "relaxed_in": "r²SCAN", "starting_structure": "a measured one from the Crystallography Open Database"}, "values": {"plasma_frequency_eV": 3.7, "rms_fermi_velocity_1e5_m_per_s": 6.55, "resistivity_times_mean_free_path_1e-16_ohm_m2": 23.8, "lowest_plasma_frequency_eV": 0.66, "highest_plasma_frequency_eV": 4.96, "resistivity_times_mean_free_path_along_best_axis_1e-16_ohm_m2": 13.8, "resistivity_times_mean_free_path_along_worst_axis_1e-16_ohm_m2": 673}, "ground_state": {"method": "r²SCAN", "program": "dft", "energy_above_hull_meV_per_atom": 3, "magnetic_order": "none"}, "notes_on_the_results": {"notes": ["The plasma frequency is 4.96 eV along a, 4.00 along c and 0.66 along b, with a root mean square of 3.70. On their own k-mesh, these sums have 0.16 states per eV and atom at the Fermi level.", "The resistivity times λ is 13.8 × 10⁻¹⁶ Ω m² along a, 19.2 along c and 673 along b, with a harmonic mean of 23.8."]}, "run_times": {"this_property": ["r²SCAN single point with band energies, 7 runs (12 atoms, 320 k-points): from 9 s (bands at 96 k-points) to 30 s (bands at 1,495 k-points) on 16 vCPUs (AMD EPYC), summing to 1.9 min.", "BoltzTraP2, band interpolation and Boltzmann transport, 4 runs (12 atoms, 6 bands): from 6 s (96 irreducible k-points) to 17 s (1,495 irreducible k-points) on 4 vCPUs (AMD EPYC), summing to 35 s.", "Together these used 34 vCPU-minutes."]}}